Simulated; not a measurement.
{"property": "adsorption energy", "adsorbate": "NH2", "adsorbate_name": "amino radical", "adsorbate_formula": "H2N", "surface": "bare Au(111)", "series": ["Adsorption of NHx on bare Au(111), changing the number of H", "Adsorption of the radicals CH3, NH2, OH and F on bare Au(111), changing the element", "Adsorption of NH2 on the close-packed faces of bare metals, changing the metal"], "definition": "The energy of the slab with one adsorbate, less those of the relaxed clean slab and the free adsorbate, so that a negative one means binding. It has no zero-point, thermal or spin–orbit term.", "method": "Plane-wave PAW DFT, with a dipole correction and Gaussian smearing of 0.2 eV, extrapolated to none. r²SCAN+rVV10 relaxed the slabs at a cutoff of 570 eV with a shifted 2×2 mesh, and their energies are single points with a shifted 4×4 mesh. rev-vdW-DF2, vdW-DF2 and RPBE each relaxed the lowest structure and its references again, with no search of its own (so a looser form may be lower in it) and with the slab scaled to its own lattice, at 510 eV (570 for vdW-DF2). The free adsorbate is in a box, at Γ with 0.01 eV of smearing. The DFT code's cutoffs are the middle of a smooth edge, and its single points have its search for lower electronic states. The slab's runs have no spin, and that with the adsorbate was tested for a magnetic state.", "slab": "The slab was cut from the bulk crystal, with 4 atomic layers. The lowest 2 are held at the bulk's places. Its cell has 64 Au, and one adsorbate on one side, which is 0.86 per nm².", "search": "The learned potential PET-MAD with D3 and another learned potential proposed poses from 208 starts and 24 further moves. DFT took a few steps in 10 trials, and went on to relax 2. The search was for the whole molecule, and didn't look for its reactions, whose products may lie much lower. Starts were put in contact, so a barrier may lie between the gas and a structure here.", "known_errors": "Against 21 measured energies of atoms, CH₃, CO and NO on late transition metals, most at a higher coverage than ours, r²SCAN+rVV10 failed our check. It missed them by 0.55 eV on average (23% of their mean), always binding too strongly, and changes between like cases by 0.14 eV (38%). The other methods' errors in the energies were 20% in rev-vdW-DF2, 8% in vdW-DF2 and 8% in RPBE. For CO and NO alone r²SCAN+rVV10's error was 51%, and it put CO on another site on 4 of 5 metals where it is measured on top. Against the RPA on its own structures, on Cu, Ru, Mo and TiN, r²SCAN+rVV10 bound molecules more strongly by 0.42 eV on average (44%, in 38 cases), and atoms and radicals by 0.45 eV (12%, in 17). rev-vdW-DF2 did so by 21% and 13%. In 70 random cases, two searches that were at least as thorough as this one differed by over 0.05 eV in five (by up to 1.2 eV, or about 50%), and in a sixth only one of them found a minimum with the molecule whole. So a lower structure is missed in a few per cent or more. In 25 cases, 1.3 to 2 times the area moved the energy by 0.02 eV on average (1%), and 0.19 at most. On ten metallic faces two more held layers moved CO's and O's energies by 0.06 eV on average (2%), and by 0.13 at most.", "notes": ["The slab lacks the real face's herringbone reconstruction."], "doubts": ["Some of these results are doubtful; see the notes after them."], "adsorption_energy_eV": {"r²SCAN+rVV10": -1.75, "rev-vdW-DF2": -1.85, "vdW-DF2": -1.71, "RPBE": -1.32}, "agreement": "The 4 functionals agree on the sign. They span 0.53 eV, or 30% of r²SCAN+rVV10's value.", "in_r²SCAN+rVV10": {"geometry": {"about": "A bond here is a distance within 0.4 Å of the sum of two covalent radii, or 0.3 Å with H.", "binding": "Its N is bonded to 2 Au of the surface.", "bonds_to_the_surface": {"adsorbate N (which had bonds to 2 H) to surface Au": {"ang": [2.17, 2.17], "bond_index_ICOBI": [0.34, 0.34]}}, "height_of_its_lowest_N_over_the_outermost_Au_ang": 1.58, "its_most_changed_bonds_free_and_adsorbed_ang": {"N–H": [[1.026, 1.014], [1.026, 1.014]]}, "angles_free_and_adsorbed_deg": {"at its bonded N": [[102.8], [107.8]]}, "largest_move_in_the_slab_but_for_H_ang": {"Au": 0.24}, "shortest_distance_to_its_periodic_images_ang": 10.21}, "parts_of_the_energy_eV": {"straining_the_slab": 0.3, "straining_the_adsorbate": 0.03, "joining_the_two_in_those_shapes": -2.08}, "rVV10's_term_within_the_whole_eV": -0.18, "bader_charges_e": {"net_on_the_adsorbate's_atoms": -0.26, "at_its_closest_bonds_before_and_after": {"adsorbate N (which had bonds to 2 H)": [-0.67, -1.03], "surface Au": [-0.03, 0.14]}}, "dipole_of_the_free_adsorbate_debye": 1.77, "work_function_clean_and_covered_eV": [5.26, 4.87], "d_band_centre_of_the_clean_site_from_the_fermi_level_eV": {"Au": -3.66}, "moments_muB": {"free_adsorbate": 1.0, "clean_slab": 0.0, "slab_with_the_adsorbate": 0.0, "of_which_on_the_adsorbate_by_hirshfeld": 0.0}, "vibrations": {"about": "Harmonic and unscaled. The slab is fixed. Modes against the surface are rough, and those under 100 cm⁻¹ aren't listed.", "free_per_cm": [3455, 3361, 1531], "adsorbed_per_cm": [3563, 3459, 1531, 742, 728, 578, 385, 314, 166], "change_of_zero_point_energy_on_adsorption_eV": 0.19}, "other_relaxed_structures": [{"binding": "Its N is bonded to 1 Au of the surface.", "closest_bonds": ["adsorbate N (which had bonds to 2 H) to surface Au, 2.07 Å"], "energy_from_the_same_zero_eV": -1.31}], "structure": {"about": "In Å, from the slab's nearest atom, with z along the outward normal.", "cell_ang": [[11.597, 0.0, 0.0], [-5.799, 10.044, 0.0], [0.0, 0.0, 24.0]], "adsorbate": ["N 0.70 1.43 1.48", "H 1.38 1.04 2.12", "H -0.04 1.85 2.03"], "nearest_atoms_of_the_slab": ["Au 0.00 0.00 0.00", "Au 1.58 2.75 0.00", "Au -1.58 2.74 -0.21", "Au 3.05 0.07 -0.20", "Au -2.90 0.16 -0.13", "Au 0.00 5.18 -0.13", "Au 1.46 0.99 -2.42", "Au 4.42 2.64 -0.09", "Au 1.51 -2.41 -0.09", "Au 0.02 3.48 -2.46"]}}, "as_the_other_functionals_relaxed_it": {"rev-vdW-DF2": {"lattice_longer_by_percent": 0.8, "bond_from_its_N_to_Au_ang": 2.18}, "vdW-DF2": {"lattice_longer_by_percent": 6.2, "bond_from_its_N_to_Au_ang": 2.24}, "RPBE": {"lattice_longer_by_percent": 2.4, "bond_from_its_N_to_Au_ang": 2.2}}, "orbital_levels_from_the_vacuum_eV": {"about": "An empty level within 1.2 eV of the vacuum is left out.", "r²SCAN+rVV10": {"free_adsorbate": {"highest_filled": -7.51, "lowest_empty": -3.56}}}, "notes_on_the_results": {"doubts": ["In vdW-DF2 an atom of the slab far from the adsorbate moved by 0.3 Å, so that value may depend on the size of the cell, and compare two forms of the slab."]}, "runs_below": "They are those on the slab with its adsorbate, and any that ran out of memory. The references' had like inputs, and are left out with their warnings. The first steps were stopped after six on purpose, which the DFT code can call a failure.", "run_times": ["relaxations with a learned potential, and not DFT (67 atoms): 14 s on one shared H100.", "search for poses with the learned potential PET-MAD-S 1.6.0 and D3 (67 atoms): 353 s on 16 vCPUs (Intel Xeon).", "r²SCAN+rVV10 first steps from several poses in the DFT code, 3 runs (67 atoms): 345 to 1,450 s each on 8 vCPUs (AMD EPYC, Intel Xeon).", "r²SCAN+rVV10 forces at displaced structures, for vibrations, in the DFT code (67 atoms): 1,122 s on 8 vCPUs (AMD EPYC).", "r²SCAN+rVV10 single point (67 atoms): 1,620 s on 32 vCPUs (Intel Xeon).", "r²SCAN+rVV10 single point (67 atoms): 201 s on 16 vCPUs (AMD EPYC).", "rev-vdW-DF2 relaxation (67 atoms): 100 s on 8 vCPUs (Intel Xeon).", "rev-vdW-DF2 single point (67 atoms): 133 s on 16 vCPUs (Intel Xeon).", "vdW-DF2 relaxation (67 atoms): 198 s on 8 vCPUs (AMD EPYC).", "vdW-DF2 single point (67 atoms): 153 s on 16 vCPUs (Intel Xeon).", "RPBE relaxation (67 atoms): 103 s on 8 vCPUs (AMD EPYC).", "RPBE single point (67 atoms): 121 s on 16 vCPUs (Intel Xeon)."]}